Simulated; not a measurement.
{"formula": "Tl3AcBi2Te6", "space_group": "C2/m", "property": "relaxed structure and formation energy", "method": {"name": "r²SCAN+rVV10", "program": "dft", "known_error": "On compounds with a large volume per atom in our tests, it missed measured formation enthalpies by 0.06 eV per atom and volumes by 1.7% on average."}, "notes": ["A learned potential took the relaxation's first steps, and DFT finished it. No distortion of lower symmetry was looked for, except any that an order of spins or orbitals brings, so the crystal may be unstable against one.", "The values with spin–orbit coupling rest on a further run, with no atom moved. All the others leave it out. In our tests on four compounds of Pb, formation energies lay 0.12 eV per atom below measured enthalpies on average without the coupling, and 0.03 below with it.", "The hull is built from a list of measured and predicted phases of these elements, in the same method. Most of those were relaxed by a learned potential and then loosely by DFT, which in a few left the potential's cell as it was.", "Without spin–orbit coupling, which lowers free atoms of Tl, Pb, Bi and Po, the cohesive energy is too high.", "A label such as Tl1 counts that element's sites, in the structure's order.", "Our list of phases has no other structure of this formula, so none was compared.", "Actinium has no stable isotope, so this crystal is radioactive.", "Its two gaps alone don't show whether spin–orbit coupling has inverted the bands.", "Without spin–orbit coupling, the gap in r²SCAN+rVV10 of a compound of Pb, Bi or Po can be far wider than the real one, as it is in PbTe and Bi₂Te₃.", "With spin–orbit coupling a gap in r²SCAN+rVV10 is usually too narrow, unless the bands are inverted, so it needn't be nearer the real one than the gap without."], "values": {"formation_energy_eV_per_atom": -0.659, "energy_above_hull_meV_per_atom": 24, "cohesive_energy_eV_per_atom": 3.24, "band_gap_eV": 0.97, "gap_is_direct": false, "least_direct_gap_eV": 1.33, "density_g_per_cm3": 7.69, "volume_Å3_per_atom": 36.42, "magnetic_order": "none", "formation_energy_with_spin_orbit_eV_per_atom": -0.587, "band_gap_with_spin_orbit_eV": 0.32, "least_direct_gap_with_spin_orbit_eV": 0.71, "dimensions_of_bonding": 3, "is_polar": false, "nearest_neighbours_Å": {"Bi–Te": 3.15, "Ac–Te": 3.3, "Tl–Te": 3.35}, "neighbours": {"Tl1": "6 Te (2 at 3.35 and 4 at 3.46 Å) [TlTe₆ octahedron, angles 83 to 97°]", "Tl2": "6 Te (2 at 3.37, 2 at 3.44 and 2 at 3.47 Å) [TlTe₆ octahedron, angles 83 to 100°]", "Bi": "6 Te (2 at 3.15 and 4 at 3.18 Å) [BiTe₆ octahedron, angles 86 to 93°]", "Ac": "6 Te (2 at 3.30 and 4 at 3.32 Å) [AcTe₆ octahedron, angles 86 to 94°]", "Te1": "2 Bi at 3.15 Å, 1 Ac at 3.30 Å and 3 Tl (1 at 3.35 and 2 at 3.44 Å)", "Te2": "2 Bi at 3.18 Å, 1 Ac at 3.32 Å and 3 Tl (1 at 3.37, 1 at 3.46 and 1 at 3.47 Å)"}, "lowest_mixture_of_other_formulas": [{"formula": "TlBiTe2", "space_group": "R-3m", "share_of_atoms": 0.633, "formation_energy_eV_per_atom": -0.345, "structure_is_from": "the Materials Project"}, {"formula": "TlAc5Te8", "space_group": "I-4", "share_of_atoms": 0.233, "formation_energy_eV_per_atom": -1.781, "structure_is_by_analogy": true}, {"formula": "Tl9BiTe6", "space_group": "I4/m", "share_of_atoms": 0.133, "formation_energy_eV_per_atom": -0.361, "structure_is_from": "the Materials Project"}], "energy_above_that_mixture_meV_per_atom": 24}, "structure": {"cell": {"a": 8, "b": 13.797, "c": 8.353, "beta": 108.52}, "sites": [["Tl", "2a", 0, 0, 0], ["Tl", "4g", 0, 0.3389, 0], ["Bi", "4h", 0, 0.1669, 0.5], ["Ac", "2d", 0, 0.5, 0.5], ["Te", "4i", 0.2259, 0, 0.7237], ["Te", "8j", 0.2513, 0.3262, 0.7299]], "relaxed_in": "r²SCAN+rVV10", "before_relaxation": {"source": "a calculated one from the Alexandria database", "space_group": "C2/m", "cell": {"a": 8.08, "b": 13.955, "c": 8.497, "beta": 108.48}, "sites": [["Tl", "2a", 0, 0, 0], ["Tl", "4g", 0, 0.3372, 0], ["Bi", "4h", 0, 0.1664, 0.5], ["Ac", "2d", 0, 0.5, 0.5], ["Te", "4i", 0.2263, 0, 0.721], ["Te", "8j", 0.2494, 0.3265, 0.7252]]}}, "notes_on_the_results": {"notes": ["Through its 6 Te, each Tl shares edges with 6 Tl, 4 Bi and 2 Ac, and corners with 4 Bi and 2 Ac. Through its 6 Te, Bi shares edges with 6 Tl, 3 Bi and 3 Ac, and corners with 6 Tl. Through its 6 Te, Ac shares edges with 6 Tl and 6 Bi, and corners with 6 Tl.", "The formation energy is relative to hcp Tl, rhombohedral Bi, fcc Ac and trigonal Te.", "No moments survive from a start with parallel spins.", "The band gap is indirect, from the zone-boundary point k = (0, 0, 0.5) to the zone-boundary point k = (0, 1, 0). The least direct gap lies at the zone-boundary point k = (0, 1, 0). Here k is in the reciprocal axes of the conventional cell."]}, "run_times": {"relaxation_and_ground_state": ["The learned potential PET-MAD, first guess at the structure, which DFT may not use (12 atoms): 9 s on 4 vCPUs (AMD EPYC).", "r²SCAN+rVV10 single point, 2 runs (12 atoms): 50 s (16 k-points) and 2.5 min (3×3×3 k-mesh, spin-polarised) on 4 vCPUs (Intel Xeon).", "r²SCAN+rVV10 relaxation, 2 runs (12 atoms): 40 s (100 k-points, 2 steps) and 2.0 min (3×3×3 k-mesh, 10 steps) on 16 vCPUs (Intel Xeon).", "r²SCAN+rVV10 single point with band energies, 3 runs (12 atoms, 3×3×3 k-mesh): from 17 s (bands at 63 k-points) to 22 s (bands at 26 k-points) on 16 vCPUs, summing to 57 s.", "r²SCAN+rVV10+SOC single point with band energies, 2 runs (12 atoms, 16 k-points): 2.3 min (bands at 11 k-points) and 17 min (with a search for the band edges over many further k-points) on 16 vCPUs (Intel Xeon).", "Together these used 6.3 vCPU-hours."]}}